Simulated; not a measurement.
{"series": "Knocking H, kicked with any ligands of its own, off Si(111), with one H on each top Si atom, along the normal, after a modification (4 in the cell, or 3.5 per nm²)", "what_changes": "the modifier, and with it the site", "about": "These values are gathered from the members' own records, and the series may have further members that aren't given here. A pair of members is compared in the methods that have both. The methods disagree on it if two put it in opposite orders, each by more than any stated margin, and it's otherwise too close to tell if one is within that margin. Signs are counted likewise. A percentage is null where the mean size is within the margin. Agreement between methods doesn't show that they're right.", "quantities": [{"quantity": "the least kick that takes it off, in eV", "methods_and_checks": ["Molecular dynamics in r²SCAN in VASP, on few k-points, with each threshold found to within 3%. Where surfaces are compared, each has one site, chosen for its few bonds to the host, and beside a foreign atom if any is. It needn't be the easiest site. A group's atoms all get the same velocity, and the threshold for a recoil of just one of them could be quite different. A sample was searched again in other functionals. Three thresholds in r²SCAN were checked against electron-beam damage. A threshold's largest part is the energy to free an atom, which was checked by 24 elements' cohesive energies, without zero-point or spin–orbit terms. In r²SCAN those are a mean of 0.36 eV (6%) off, and the differences between elements 0.51 eV (25%), of which 94% have the right sign. The three thresholds meet the marks that were set beforehand, but those differences miss theirs, of 20%, so a comparison between elemental solids is rough."], "members": [{"member": "added H: H from atom 74, with 1 bond to Si", "r²SCAN": 4.0}, {"member": "added HCl: H from atom 75, with 1 bond to Si", "r²SCAN": 4.24}, {"member": "added HF: H from atom 78, with 1 bond to Si", "r²SCAN": 4.39}]}, {"quantity": "the frozen removal energy, in eV", "methods_and_checks": ["In VASP, on few k-points. The energy to take the kicked atoms far away with every atom frozen, theirs and the slab's, as single points on the r²SCAN structure. The slab and the free atoms are each neutral, and each the lowest that a few starting spins led to. The other methods start from r²SCAN's electronic states, and only rVV10 has long-range dispersion. Nothing relaxes, so it's more than a desorption energy. It can't be measured."], "members": [{"member": "added H: H from atom 74, with 1 bond to Si", "r²SCAN": 3.64, "r²SCAN+rVV10": 3.65, "PBEsol": 3.65, "RPBE": 3.48, "HSE06": 3.63}, {"member": "added HCl: H from atom 75, with 1 bond to Si", "r²SCAN": 3.83, "r²SCAN+rVV10": 3.84, "PBEsol": 3.86, "RPBE": 3.69, "HSE06": 3.81}, {"member": "added HF: H from atom 78, with 1 bond to Si", "r²SCAN": 3.86, "r²SCAN+rVV10": 3.87, "PBEsol": 3.86, "RPBE": 3.71, "HSE06": 3.84}], "agreement": {"margin": 0.1, "all methods": {"on_each_member's_sign": {"agree": 3, "disagree": 0}, "on_each_pair's_order": {"agree": 2, "disagree": 0, "too_close_to_tell": 1}}, "r²SCAN+rVV10 against r²SCAN": {"on_each_member's_sign": {"agree": 3, "disagree": 0}, "on_each_pair's_order": {"agree": 2, "disagree": 0, "too_close_to_tell": 1}, "mean_difference": 0.01, "mean_absolute_difference_as_percent_of_the_mean_size": 0.3, "mean_absolute_difference_in_changes_between_members_as_percent_of_their_mean_size": 0.0}, "PBEsol against r²SCAN": {"on_each_member's_sign": {"agree": 3, "disagree": 0}, "on_each_pair's_order": {"agree": 2, "disagree": 0, "too_close_to_tell": 1}, "mean_difference": 0.0133, "mean_absolute_difference_as_percent_of_the_mean_size": 0.4, "mean_absolute_difference_in_changes_between_members_as_percent_of_their_mean_size": 13.6}, "RPBE against r²SCAN": {"on_each_member's_sign": {"agree": 3, "disagree": 0}, "on_each_pair's_order": {"agree": 2, "disagree": 0, "too_close_to_tell": 1}, "mean_difference": -0.15, "mean_absolute_difference_as_percent_of_the_mean_size": 4.0, "mean_absolute_difference_in_changes_between_members_as_percent_of_their_mean_size": 9.1}, "HSE06 against r²SCAN": {"on_each_member's_sign": {"agree": 3, "disagree": 0}, "on_each_pair's_order": {"agree": 2, "disagree": 0, "too_close_to_tell": 1}, "mean_difference": -0.0167, "mean_absolute_difference_as_percent_of_the_mean_size": 0.4, "mean_absolute_difference_in_changes_between_members_as_percent_of_their_mean_size": 4.5}}}]}